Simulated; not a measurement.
{"formula": "Cs2SrHg2I6", "space_group": "C2/m", "property": "electric field gradients and quadrupole couplings", "method": {"name": "r²SCAN+rVV10", "program": "dft", "known_error": "These runs use's own PAW data, which differ from the ground state's."}, "notes": ["The gradients are for atoms at rest. Vzz is the tensor's principal value of largest size. A coupling is the size of eQVzz/h, for the isotope's tabulated quadrupole moment Q (Stone, IAEA, INDC(NDS)-0833, 2021). A site's number counts its element's sites in the structure's order.", "Spin–orbit coupling is left out, which can move the gradients at and beside Hg and I. In our tests it moved some heavy elements' by next to nothing, and Bi's in Bi₂Se₃ by over half.", "We haven't compared a gradient at Hg with measurement, so the known error doesn't cover it.", "The remaining notes are on the crystal's structure and ground state.", "The gap of a halide in r²SCAN+rVV10 is typically 25 to 35% too narrow, by our tests."], "structure": {"cell": {"a": 13.719, "b": 8.753, "c": 9.411, "beta": 115.71}, "sites": [["Cs", "4i", 0.208, 0, 0.6893], ["Sr", "2a", 0, 0, 0], ["Hg", "4i", 0.4609, 0, 0.105], ["I", "4i", 0.262, 0, 0.1364], ["I", "8j", 0.0526, 0.2277, 0.309]], "relaxed_in": "r²SCAN+rVV10", "starting_structure": "a calculated one from the Alexandria database"}, "values": {"sites": {"Cs": {"Vzz_1e21_V_per_m2": -1.16, "asymmetry": 0.27, "isotope": "133Cs", "quadrupole_coupling_size_MHz": 0.096, "highest_NQR_line_MHz": 0.02}, "Sr": {"Vzz_1e21_V_per_m2": -3.43, "asymmetry": 0.57, "isotope": "87Sr", "quadrupole_coupling_size_MHz": 25.3, "highest_NQR_line_MHz": 4.1}, "Hg": {"Vzz_1e21_V_per_m2": -24.1, "asymmetry": 0.31, "Vzz_axis": "towards a neighbouring Hg", "isotope": "201Hg", "quadrupole_coupling_size_MHz": 226, "highest_NQR_line_MHz": 115}, "I1": {"Vzz_1e21_V_per_m2": 37.5, "asymmetry": 0.1, "isotope": "127I", "quadrupole_coupling_size_MHz": 623, "highest_NQR_line_MHz": 187}, "I2": {"Vzz_1e21_V_per_m2": 18.9, "asymmetry": 0.6, "isotope": "127I", "quadrupole_coupling_size_MHz": 314, "highest_NQR_line_MHz": 88.7}}}, "ground_state": {"method": "r²SCAN+rVV10", "program": "dft", "energy_above_hull_meV_per_atom": 71, "magnetic_order": "none"}, "run_times": {"this_property": ["r²SCAN+rVV10 single point with electric field gradients (11 atoms, 72 k-points): 26 s on 4 vCPUs (Intel Xeon)."]}}